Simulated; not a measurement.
{"series": "Pt(CH3)(cod)* → Pt(cod)* + CH3* (cod is 1,5-cyclooctadiene, C8H12), on the clean faces of conductors", "what_changes": "the face", "about": "These values are gathered from the members' own records, and the series may have further members that aren't given here. A pair of members is compared in the methods that have both. The methods disagree on it if two put it in opposite orders, each by more than any stated margin, and it's otherwise too close to tell if one is within that margin. Signs are counted likewise. A percentage is null where the mean size is within the margin. Agreement between methods doesn't show that they're right.", "quantities": [{"quantity": "the reaction's energy, in eV", "methods_and_checks": ["Plane-wave PAW DFT. rev-vdW-DF2 made the structures and vibrations, from starts that learned potentials proposed, and r²SCAN+rVV10, optB88-vdW and RPBE are single points on those structures. optB88-vdW is close kin to rev-vdW-DF2, so their agreement shows little, and RPBE has no dispersion, so it binds large fragments too weakly. A star marks what is adsorbed. Each fragment is alone in its cell on a clean face, where a film that grows is crowded and rough. Energies are electronic, with no zero-point energy unless they say so. Against 9 binding energies of H, O and small molecules on Ru, Rh and Ir, derived from measurements, the mean absolute error was 0.33 eV (29% of the mean size) in rev-vdW-DF2, 0.49 (43%) in r²SCAN+rVV10, 0.33 (29%) in optB88-vdW and 0.29 (25%) in RPBE. In rev-vdW-DF2, all of them were too strong. RPBE's error is mostly that of NH₃ and two alkanes, which it binds too weakly or not at all. In rev-vdW-DF2, 7 differences between them of over 0.2 eV (0.61 on average) were 25% off, and 100% had the right sign. So rev-vdW-DF2 missed our pass mark (0.2 eV and 25%, with differences under 50% off and 85% right in sign). Trends between faces are barely tested. No measured case had a halogen, a precursor or a large ligand, or was on Mo or a compound. In all 26 whole reactions that were checked against tabulated enthalpies (of metal halides, carbonyls and RuO₄), all four methods put the way from the gaseous precursor to the film too far uphill, by a mean 1.6 to 1.9 eV a molecule (47% to 57% of the mean size). Their spread doesn't show this error, and how it's shared among the steps is unknown."], "members": [{"member": "Pt(111)", "rev-vdW-DF2": -0.84, "r²SCAN+rVV10": -0.84, "optB88-vdW": -0.84, "RPBE": -1.31}, {"member": "PtSi(011)", "rev-vdW-DF2": -1.39, "r²SCAN+rVV10": -1.54, "optB88-vdW": -1.31, "RPBE": -1.76}], "agreement": {"margin": 0.05, "all methods but RPBE": {"on_each_member's_sign": {"agree": 2, "disagree": 0}, "on_each_pair's_order": {"agree": 1, "disagree": 0}}, "all methods": {"on_each_member's_sign": {"agree": 2, "disagree": 0}, "on_each_pair's_order": {"agree": 1, "disagree": 0}}, "r²SCAN+rVV10 against rev-vdW-DF2": {"on_each_member's_sign": {"agree": 2, "disagree": 0}, "on_each_pair's_order": {"agree": 1, "disagree": 0}, "mean_difference": -0.075, "mean_absolute_difference_as_percent_of_the_mean_size": 6.7, "mean_absolute_difference_in_changes_between_members_as_percent_of_their_mean_size": 27.3}, "optB88-vdW against rev-vdW-DF2": {"on_each_member's_sign": {"agree": 2, "disagree": 0}, "on_each_pair's_order": {"agree": 1, "disagree": 0}, "mean_difference": 0.04, "mean_absolute_difference_as_percent_of_the_mean_size": 3.6, "mean_absolute_difference_in_changes_between_members_as_percent_of_their_mean_size": 14.5}, "RPBE against rev-vdW-DF2": {"on_each_member's_sign": {"agree": 2, "disagree": 0}, "on_each_pair's_order": {"agree": 1, "disagree": 0}, "mean_difference": -0.42, "mean_absolute_difference_as_percent_of_the_mean_size": 37.7, "mean_absolute_difference_in_changes_between_members_as_percent_of_their_mean_size": 18.2}}}, {"quantity": "the barrier, as the rise from the reactants to the highest of them, the top and the products, in eV", "methods_and_checks": ["Plane-wave PAW DFT. rev-vdW-DF2 made the structures and vibrations, from starts that learned potentials proposed, and r²SCAN+rVV10, optB88-vdW and RPBE are single points on those structures. optB88-vdW is close kin to rev-vdW-DF2, so their agreement shows little, and RPBE has no dispersion, so it binds large fragments too weakly. A star marks what is adsorbed. Each fragment is alone in its cell on a clean face, where a film that grows is crowded and rough. Energies are electronic, with no zero-point energy unless they say so. Against 15 barriers of small molecules on Ru, Rh, Ir and NiAl, derived from measurements (three are those of functionals that match molecular beams, one of them RPBE), the mean absolute error was 0.41 eV (46% of the mean size) in rev-vdW-DF2, 0.50 (55%) in r²SCAN+rVV10, 0.35 (39%) in optB88-vdW and 0.16 (18%) in RPBE. On average rev-vdW-DF2 put the 7 from the gas 0.56 eV (77%) too low, the 5 splittings on the surface 0.29 eV (31%) too low and the 3 recombinations 0.28 eV (22%) too high. In rev-vdW-DF2, 29 differences between them of over 0.2 eV (0.87 on average) were 58% off, and 86% had the right sign. So rev-vdW-DF2 missed our pass mark (0.2 eV and 25%, with differences under 50% off and 85% right in sign). RPBE met it. Trends between faces are barely tested. No measured case had a halogen, a precursor or a large ligand, or was on Mo or a silicide. In all 26 whole reactions that were checked against tabulated enthalpies (of metal halides, carbonyls and RuO₄), all four methods put the way from the gaseous precursor to the film too far uphill, by a mean 1.6 to 1.9 eV a molecule (47% to 57% of the mean size). Their spread doesn't show this error, and how it's shared among the steps is unknown."], "members": [{"member": "Pt(111)", "rev-vdW-DF2": 0.45, "r²SCAN+rVV10": 0.5, "optB88-vdW": 0.5, "RPBE": 0.34}, {"member": "PtSi(011)", "rev-vdW-DF2": 0.36, "r²SCAN+rVV10": 0.34, "optB88-vdW": 0.41, "RPBE": 0.41}], "agreement": {"margin": 0.05, "all methods but RPBE": {"on_each_member's_sign": {"agree": 2, "disagree": 0}, "on_each_pair's_order": {"agree": 1, "disagree": 0}}, "all methods": {"on_each_member's_sign": {"agree": 2, "disagree": 0}, "on_each_pair's_order": {"agree": 0, "disagree": 1}}, "r²SCAN+rVV10 against rev-vdW-DF2": {"on_each_member's_sign": {"agree": 2, "disagree": 0}, "on_each_pair's_order": {"agree": 1, "disagree": 0}, "mean_difference": 0.015, "mean_absolute_difference_as_percent_of_the_mean_size": 8.6, "mean_absolute_difference_in_changes_between_members_as_percent_of_their_mean_size": 77.8}, "optB88-vdW against rev-vdW-DF2": {"on_each_member's_sign": {"agree": 2, "disagree": 0}, "on_each_pair's_order": {"agree": 1, "disagree": 0}, "mean_difference": 0.05, "mean_absolute_difference_as_percent_of_the_mean_size": 12.3, "mean_absolute_difference_in_changes_between_members_as_percent_of_their_mean_size": 0.0}, "RPBE against rev-vdW-DF2": {"on_each_member's_sign": {"agree": 2, "disagree": 0}, "on_each_pair's_order": {"agree": 0, "disagree": 1}, "mean_difference": -0.03, "mean_absolute_difference_as_percent_of_the_mean_size": 19.8, "mean_absolute_difference_in_changes_between_members_as_percent_of_their_mean_size": 177.8}}}]}